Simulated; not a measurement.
{"formula": "Sr6MgAg5", "space_group": "Immm", "property": "optical response and colour of a metal", "method": {"name": "r²SCAN", "program": "dft", "known_error": "In our tests on 21 metals, its reflectance near 633 nm missed the measured one by 4 percentage points in the median, but by 19 to 28 in copper, TiN and AuAl₂, and in an earlier test by 38 in VN."}, "notes": ["The spectrum is that of independent particles, without local fields or spin–orbit coupling. The free electrons' damping isn't calculated, but taken as 0.1 eV. The transitions between bands are smeared by 0.1 eV, and their lifetimes, which would smooth peaks and dips, are left out.", "A reflectance is a flat surface's at normal incidence, and the colour is that of its mirror reflection in daylight. They and ε are means over polarisations. The film is free-standing and has that mean ε, and the sunlight is AM1.5G. The sphere is far smaller than the wavelength, and a value for a range is a mean over photon energy. The dip is the lowest clear local minimum from 390 to 750 nm, and its place is only rough.", "r²SCAN puts the filled d bands of Ag too high, so any transitions from them begin too low, in a true metal by some tenths of an eV.", "The lowest plasmon is taken as the first energy at which ε₁ rises through zero with an ε₂ under 2, or under 5 if that zero is sharp. The strongest peak of energy loss can lie far higher."], "values": {"unscreened_plasma_energy_of_free_electrons_eV": 4.55, "least_unscreened_plasma_energy_over_polarisations_eV": 4.26, "polarisation_of_plasmon_and_onset": "along b", "lowest_plasmon_eV": 7.01, "interband_onset_eV": null, "reflectance_percent": {"450 nm": 51, "550 nm": 42, "633 nm": 39, "650 nm": 40}, "permittivity_at_633_nm": {"ε1": -0.75, "ε2": 6.9}, "dip_in_reflectance": {"wavelength_nm": 600, "reflectance_percent": 38}, "interband_ε2": {"0.5 eV": 23, "0.75 eV": 12, "1 eV": 6.8, "1.25 eV": 4.1, "1.5 eV": 3.7, "2 eV": 6.9, "3 eV": 6.3, "5 eV": 3.2}, "plasmonic_quality_−ε1/ε2_at_633_nm": 0.11, "colour_CIELAB": {"L*": 71, "a*": -2, "b*": -9, "C*": 9}, "sunlight_absorbed_by_an_opaque_piece_percent": 38, "daylight_through_a_10_nm_film_percent": 44, "width_of_hyperbolic_range_eV": 0.0, "absorption_of_a_small_sphere_in_water_um2_per_um3": {"400 to 700 nm": 32, "700 to 1350 nm": 14}, "mean_interband_ε2_from_800_to_2500_nm": 8.2}, "structure": {"cell": {"a": 5.573, "b": 7.918, "c": 16.676}, "sites": [["Sr", "4g", 0, 0.2619, 0], ["Sr", "8l", 0, 0.2446, 0.329], ["Mg", "2b", 0, 0.5, 0.5], ["Ag", "2c", 0.5, 0.5, 0], ["Ag", "4i", 0, 0, 0.155], ["Ag", "4j", 0.5, 0, 0.3327]], "relaxed_in": "r²SCAN", "starting_structure": "a calculated one from the Alexandria database"}, "ground_state": {"method": "r²SCAN", "program": "dft", "energy_above_hull_meV_per_atom": 74, "magnetic_order": "none"}, "notes_on_the_results": {"notes": ["The free electrons' plasma energy is 4.55 eV (4.6 along a, 4.8 along b and 4.3 along c). The plasmon is given for light polarised along b, where the crystal conducts best. That polarisation's ε₁ first rises through zero at 2.04 eV, but with an ε₂ of 7.8 that is too damped to count as a plasmon. The lowest zero that is sharp, or has little loss, is the plasmon at 7.01 eV. By axis, the lowest plasmons are: 7.00 eV (a zero at 2.01 eV is too damped) along a, 7.01 eV (a zero at 2.04 eV is too damped) along b and 7.03 eV (a zero at 2.11 eV is too damped) along c.", "Up to 8 eV, the mean ε₂ of the transitions between bands has local peaks of 9.8 at 2.4 eV and 3.4 at 4.8 eV. For light polarised along b, the ε₂ of the transitions between bands is already over 1 at 0.3 eV, the lowest energy that is looked at, so no onset is given. A clear window, in which it stays under 1 just above the plasmon, is looked for only where the plasmon lies under 5 eV.", "At 633 nm, depending on the polarisation, it reflects 37% along a, 38% along b and 42% along c, a contrast of 5 points.", "Between 0.5 and 5 eV, a small sphere of it in water absorbs with its most prominent peak at 3.68 eV, where its cross-section for each volume is 112 μm² per μm³ and ε is −2.4 + 3.0i for the polarisation that absorbs most. The sphere's plasmon needs ε₁ near −3.5 and a small ε₂.", "From 4.30 eV to 4.45 eV, ε₁ is negative for one polarisation and positive for another, and that is the widest of several such stretches. But to count as hyperbolic it has to be larger in size than ε₂ in both, and no such range is 0.05 eV wide. Within that stretch it comes nearest at 4.35 eV, where ε is −0.22 + 2.7i along a, 0.00 + 2.5i along b and 0.20 + 2.4i along c."]}, "run_times": {"this_property": ["r²SCAN single point with independent-particle optics (12 atoms, 160 k-points, 80-point k-mesh for the optics, 214 bands, k·p interpolation between the k-points): 2.2 min on 4 vCPUs (AMD EPYC)."]}}